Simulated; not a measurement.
{"formula": "Cu2PuCl8", "space_group": "P-1", "property": "effective masses", "method": {"name": "r²SCAN+rVV10 without spin–orbit coupling or phonons, as the bare bands' conductivity masses, averaged over each edge's carriers at 300 K", "program": "The DFT code and BoltzTraP2 26.3.1"}, "notes": ["A carrier's mass is the harmonic mean over directions.", "The distance to the next band is the least at one k-point, among the states within 0.1 eV of the edge.", "A density-of-states mass is that of one band with both spins which would hold as many carriers.", "The moments are held in their order, which a real crystal may have lost at 300 K. Another order, even of nearly the same energy, can halve or double a heavy mass.", "Values are capped at 50 mₑ. A heavier mass is only rough, and the interpolation's noise can make it far too light.", "In reality an actinide's 5f bands are much changed by spin–orbit coupling and by correlation, which are left out, so the figures for any edge that is made of them are only a rough guide.", "Coordinates of k are in the reciprocal axes of the conventional cell.", "The remaining notes are on the crystal's structure and ground state.", "r²SCAN binds monovalent Cu in halides too weakly against divalent Cu and the metal, by 0.3 to 0.5 eV for each Cu atom in our tests against measurement. So it makes the real CuCl, CuBr and CuI unstable, and halides with less Cu too stable.", "A partly filled 5f shell has several states in r²SCAN, and a calculation can end in one that is up to 0.1 eV per atom above the lowest, with another gap and another ranking of the magnetic orders. An order of the 5f electrons can distort a crystal far more here than it really does: in our tests it strained a cubic one by 3.5%.", "r²SCAN puts the filled 5f levels of plutonium too high and the empty ones too low, so the real gap may be much wider than r²SCAN's, as it was by 1.5 to 2 eV in our tests of three dioxides.", "r²SCAN+rVV10 can choose the wrong magnetic order, or give one to a crystal that really has none."], "caution": "Some of these results are doubtful; see the notes after them.", "structure": {"cell": {"a": 6.134, "b": 6.219, "c": 7.373, "alpha": 99.94, "beta": 94.86, "gamma": 99.99}, "sites": [["Cu", "2i", 0.2761, 0.4797, 0.3536], ["Pu", "1a", 0, 0, 0], ["Cl", "2i", 0.0756, 0.7417, 0.6951], ["Cl", "2i", 0.1365, 0.7419, 0.2088], ["Cl", "2i", 0.3836, 0.253, 0.058], ["Cl", "2i", 0.3967, 0.2811, 0.559]], "relaxed_in": "r²SCAN+rVV10", "starting_structure": "a calculated one from the Alexandria database"}, "values": {"electron_mass_mₑ": 13, "electron_masses_by_direction_mₑ": {"at 14° from b": 7.1, "at 20° from [111]": 14, "at 10° from [10−1]": "over 50"}, "electron_mass_within_layers_mₑ": 9.6, "electron_density_of_states_mass_mₑ": 6.4, "effective_density_of_conduction_states_at_300_K_per_cm3": 4.1e+20, "conduction_bottom_at": "zone-boundary point k = (0, 0.5, 0)", "distance_to_the_next_conduction_band_of_its_spin_eV": 0.18, "distance_to_the_conduction_bottom_of_the_other_spin_eV": 1.1, "hole_mass_mₑ": 4.9, "hole_masses_by_direction_mₑ": {"at 5° from the normal to the ab plane": 2.3, "at 12° from [110]": 7.3, "at 12° from [1−10]": 20}, "hole_mass_within_layers_mₑ": 4.7, "hole_density_of_states_mass_mₑ": 4.2, "effective_density_of_valence_states_at_300_K_per_cm3": 2.2e+20, "valence_top_at": "Γ", "distance_to_the_next_valence_band_of_its_spin_eV": 0.06, "distance_to_the_valence_top_of_the_other_spin_eV": 0.17}, "ground_state": {"method": "r²SCAN+rVV10", "program": "dft", "energy_above_hull_meV_per_atom": 62, "magnetic_order": "ferrimagnetic", "kind_of_order_is_decided_in_this_method": false}, "notes_on_the_results": {"notes": ["Electrons, whose edge lies at the zone-boundary point k = (0, 0.5, 0): 7.14 mₑ at 14° from b, 13.6 at 20° from [111] and 59 at 10° from [10−1], with a harmonic mean of 13.0. Within the layers the mass runs from 7.16 mₑ at 15° from b to 14.6 at 9° from [111], with a harmonic mean of 9.60. Their density-of-states mass, that of one band with both spins which would hold as many carriers as all their valleys do, is 6.41 mₑ. At the edge's own wavevector, the next band of its spin lies 0.40 eV higher. Among the states within 0.1 eV of the edge, that vertical distance falls to about 0.18 eV. The other spin's edge lies about 1.10 eV higher.", "HSE06 puts the valence top near k = (0.25, 0.42, −0.33), so the holes' masses may differ from these.", "The gap of these bands, 0.69 eV, is well under HSE06's, 2.17, so their edges may be other states than the real ones, or have other shapes.", "The remaining notes are on the crystal's structure and ground state.", "The crystal's relaxation began in space group C2/m with 11 atoms in the primitive cell, and didn't keep that symmetry.", "The ground state's moments on plutonium are the spins alone, without the orbital moments that spin–orbit coupling brings. The real moments on plutonium, and their order, may be quite different, or they may vanish.", "The magnetic order is undecided, since the lowest states are too close to rank with confidence.", "The gap depends on the order: in r²SCAN+rVV10 and on the same k-points, another state, with opposed spins and no net moment, has a gap that is 0.22 eV wider.", "Against the structure on which the magnetic orders were first compared, the lowest one's relaxation strains the crystal by up to 10.7% and shifts atoms by up to 0.81 Å."], "on_the_method": {"known_error": "We have no test on magnets or on bands as narrow as its electrons' and holes', whose masses depend strongly on the functional, and whose real carriers often hop as small polarons."}}, "run_times": {"this_property": ["r²SCAN+rVV10 single point with band energies, 5 runs (11 atoms, 144 k-points, spin-polarised): from 2.6 min (bands at 32 k-points) to 4.3 min (bands at 308 k-points) on 16 vCPUs (Intel Xeon), summing to 17 min.", "BoltzTraP2, band interpolation and Boltzmann transport (11 atoms, 10 bands, 406 irreducible k-points): 7 s on 4 vCPUs (AMD EPYC).", "Together these used 4.7 vCPU-hours."]}}